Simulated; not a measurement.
{"formula": "FrLiMgS2", "space_group": "I-4m2", "property": "spin–orbit splittings at the band edges", "method": {"name": "r²SCAN with spin–orbit coupling", "program": "dft", "known_error": "In our tests on 11 semiconductors with no atom heavier than tellurium, r²SCAN's split-off energies were typically 5% under the measured ones (in Carrier and Wei, arXiv:cond-mat/0403409), while its gaps are usually too narrow, and its spin splittings have had only one test against measurement (Sakano et al., arXiv:1205.3005)."}, "notes": ["The bands, and so the gap, were made self-consistent with spin–orbit coupling, with no atom moved.", "Coordinates of k are in the reciprocal axes of the conventional cell.", "The remaining notes are on the crystal's structure and ground state.", "Nearly all the compounds of Fr from which the hull is built are copies of like elements' compounds, so a missing competing phase is likelier than usual.", "The gap in r²SCAN+rVV10 is typically 20 to 30% too narrow, by our tests."], "values": {"r²SCAN_gap_without_the_coupling_eV": 3.85, "r²SCAN_gap_with_the_coupling_eV": 3.8, "valence_top_at": "near k = (0.05, 0.05, 0)", "conduction_bottom_at": "zone-boundary point k = (0, 0, 1)", "valence_spin_splitting_meV": 53, "valence_spin_splitting_coefficient_α_eV_Å": 0.2, "conduction_spin_splitting_meV": 0, "conduction_spin_splitting_coefficient_α_eV_Å": "under 0.05"}, "structure": {"cell": {"a": 4.195, "c": 14.233}, "sites": [["Fr", "2a", 0, 0, 0], ["Li", "2c", 0, 0.5, 0.25], ["Mg", "2d", 0, 0.5, 0.75], ["S", "4e", 0, 0, 0.3402]], "relaxed_in": "r²SCAN+rVV10", "starting_structure": "a guess, made by putting other elements into another crystal's structure, with its cell estimated from like compounds, by learned potentials and a fit to DFT's volumes"}, "ground_state": {"method": "r²SCAN+rVV10", "program": "dft", "energy_above_hull_meV_per_atom": 0, "magnetic_order": "none"}, "notes_on_the_results": {"notes": ["Without the coupling, neither edge is a threefold level that lies clear of the other bands, so no split-off energy is given.", "Spins at the valence edge: the band's two branches lie 53 meV apart. The edge lies 0.099 Å⁻¹ from Γ, where time reversal makes them meet, and 8.7 meV higher than the band there. Near Γ they part by 2αk, with a linear coefficient α of 0.20 eV Å across [0 0 1] and next to nothing along it. The spins turn the opposite way to k as k goes round the point, in Dresselhaus's pattern. Their component along any one axis makes up at most 50% of their squared length, with each direction of k weighted by its splitting squared. Rashba's pattern makes up 0% of the spins' squared length, with the same weights.", "Spins at the conduction edge: the band's two branches lie within 1 meV of each other. Near the zone-boundary point k = (0, 0, 1) they have no splitting that is linear in k, or one with a coefficient under 0.05 eV Å. The fit gives about 0.007, which is too small to be resolved here."]}, "run_times": {"this_property": ["r²SCAN single point, 2 runs (5 atoms): 7 s (64 k-points) and 14 s (400 k-points) on 4 vCPUs (Intel Xeon).", "r²SCAN single point with band energies, 2 runs (5 atoms, 64 k-points): 10 s (bands at 13 k-points) and 14 s (bands at 54 k-points) on 4 vCPUs (Intel Xeon).", "r²SCAN+SOC single point with band energies (5 atoms, 64 k-points, with a search for the band edges over many further k-points): 33 s on 16 vCPUs (Intel Xeon).", "Together these used 12 vCPU-minutes."]}}